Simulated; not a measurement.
{"formula": "Li2PtBr6", "space_group": "P-31m", "property": "band gap", "method": {"name": "HSE06, without phonons or spin–orbit coupling, but for the values that name the coupling", "program": "dft", "known_error": "In our tests on nine compounds of Pd, Pt or Ir without moments, none an oxide, fluoride or chloride, HSE06 missed the measured gap by 0.3 eV on average, either way."}, "notes": ["The change that spin–orbit coupling makes to the gap is from HSE06 made self-consistent with it."], "values": {"band_gap_eV": 2.71, "gap_type": "indirect", "valence_top_at": "M", "conduction_bottom_at": "L", "least_direct_gap_eV": 2.82, "least_direct_gap_at": "M", "band_gap_with_spin_orbit_eV": 2.65, "least_direct_gap_with_spin_orbit_eV": 2.79}, "structure": {"cell": {"a": 6.504, "c": 6.27}, "sites": [["Li", "2c", "1/3", "2/3", 0], ["Pt", "1a", 0, 0, 0], ["Br", "6k", 0.3109, 0, 0.2313]], "relaxed_in": "r²SCAN+rVV10", "starting_structure": "a calculated one, made by putting other elements into a structure from the Materials Project or the Crystallography Open Database and relaxing it with the learned potential PET-OMat"}, "ground_state": {"method": "r²SCAN+rVV10", "program": "dft", "energy_above_hull_meV_per_atom": 0, "band_gap_eV": 1.83, "band_gap_with_spin_orbit_eV": 1.79, "magnetic_order": "none"}, "run_times": {"this_property": ["HSE06 single point with band energies, 2 runs (9 atoms): 9 s (3×3×3 k-mesh, bands at 2 k-points) and 12 s (4×4×4 k-mesh, bands at 1 k-point) on 16 vCPUs (AMD EPYC).", "HSE06+SOC single point with band energies (9 atoms, 3×3×3 k-mesh, bands at 2 k-points): 65 s on 16 vCPUs (AMD EPYC).", "Together these used 23 vCPU-minutes."]}}